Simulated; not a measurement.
{"material": "amorphous SiO₂/largely crystalline HfO₂ with an oxide layer of 75% Al and 25% Te", "family": "dipole layers between amorphous silica and largely crystalline hafnia", "design": {"dopant": "Al", "codopant": "Te", "share": 25}, "added_cations_1e14_per_cm2": {"Al": 5.44, "Te": 1.81}, "method": "Learned potentials made this structure. NEP89 quenched the two films, and PET-MAD relaxed them, and then, with every mass set to 25 u, melted the middle of the stack at 5000 K, held it at 3200 K for 4.5 ps, cooled it to 1400 K in 9 ps and then to 100 K, and relaxed it. r²SCAN at 500 eV (PAW, Γ point, dipole correction) then relaxed it for up to 12 steps, towards 0.12 eV/Å. Atoms tagged 0 stayed where the potentials put them, and those tagged 2 moved as one body. The undoped stacks' and crystalline oxides' values were calculated beforehand in the DFT code, with the same PAW files. A threshold shift is the vacuum step of a blank, which is the same stack with a layer of HfO₂, less this stack's.", "check_against_measurements": "This method missed its check: for six elements, differences between mean shifts were 0.32 V off, where 0.25 was allowed and predicting no change gives 0.44. That supports a large change's direction, and not its size. The other quantities are unchecked. Measured with Al alone, in other stacks: +40 mV for each 10¹⁴/cm² (Suarez-Segovia et al., IEEE Electron Device Letters), and +0.12 V for 0.56 nm of its oxide (Zheng et al., IEEE Transactions on Electron Devices, 2022). No measured shift was compared for Te.", "limits": "There is no silicon channel, gate metal or fixed charge, and the layer was put at the interface by hand. The potentials have no explicit long-range electrostatics. PET-MAD's energies favour large dipoles more than r²SCAN's do, so it probably exaggerates differences between layers. The slab's free faces can set its gap. The melt's height is fixed by an assumed volume for each oxide, which the added thickness mostly repeats.", "note": "This is one small glass. Its step scatters from glass to glass by 0.6 to 1.2 V, depending on the layer, so only the mean of many is a prediction. A state's shares are as the DFT code divides it among the atoms, and another division would give other shares.", "zero_of_the_shifts": "The blank only adds HfO₂ to HfO₂, which should shift nothing, yet its vacuum step lies 0.26 ± 0.05 V from that of the stack with no layer, for an unknown cause. So the zero of these shifts is unsure by about that much, and those from the blank were mostly more negative than the measured ones. This layer's mean shift is negative from the blank and positive from the stack with no layer, so the calculation doesn't show which way it moves a threshold.", "threshold_shift_of_all_cells_V": {"mean": -0.056, "standard_error": 0.079, "cells": 127, "mean_from_the_stack_with_no_layer": 0.21}, "r2SCAN": {"vacuum_step_hafnia_less_silica_eV": -1.54, "slab_gap_eV": 4.071, "highest_filled_state_shares": {"O": 0.95, "Si": 0.0, "Hf": 0.04, "Te": 0.0, "Al": 0.01}, "lowest_empty_state_shares": {"O": 0.49, "Si": 0.02, "Hf": 0.04, "Te": 0.44, "Al": 0.02}, "threshold_shift_V": 0.394, "largest_force_left_eV_per_angstrom": 0.085, "dopants": {"Al": {"effective_coordination_number": 4.04, "oxygen_bond_angstrom": 1.782, "share_of_its_oxygens_on_Si": 0.38, "share_of_its_oxygens_on_Hf": 0.48}, "Te": {"effective_coordination_number": 2.95, "oxygen_bond_angstrom": 1.893, "share_of_its_oxygens_on_Si": 0.33, "share_of_its_oxygens_on_Hf": 0.17}}, "Si_O_Si_bridges": 43, "oxygens_on_one_Si": 10, "O_O_bonds": 0}, "structure_from_the_learned_potentials": {"cell_angstrom": [10.5, 10.5, 29.0], "elements": "O O O O O O O O O Si O O Si Si O Si Si Si O O O O O O O Si O O O O O Si O O O O O O O O O O Si Si Si O Si O O O Si O O O Si Si O O Si Si Si O Si O Si Si O O Si O Si Si O Hf O O Hf Hf Hf O O Hf Hf O O O O Hf O O O O Hf Hf Hf Hf Hf O O O O Hf Hf O O O Hf O Hf O O O Hf Hf O O Hf O O Hf O Hf O O O Hf Hf O O O O O O Hf O O O O O O O O O O Te O Al Al Te O O Al Al O O O O O O O Al O Al O O", "tags": "011011101101010001010010001001110010000111001101111111010001000001001111211122121221111211221111112221122222122211212222221212211111221222121111111111111111111111111", "positions_angstrom": [[2.528, 2.356, 7.888], [2.434, 8.486, 11.27], [9.404, 0.215, 10.627], [9.384, 2.866, 5.615], [1.724, 3.195, 12.27], [9.639, 2.686, 11.407], [2.063, 9.708, 13.784], [5.701, 1.542, 8.274], [5.181, 2.166, 10.966], [2.397, 8.692, 9.614], [9.777, 0.232, 5.885], [0.689, 5.961, 11.562], [1.121, 2.605, 8.662], [0.996, 0.349, 14.179], [4.651, 5.591, 5.346], [5.046, 5.304, 8.5], [5.757, 1.38, 6.661], [10.14, 9.574, 9.767], [10.267, 6.33, 7.701], [7.751, 1.144, 12.352], [6.161, 8.542, 8.003], [0.676, 4.146, 8.506], [4.379, 8.628, 12.889], [8.3, 8.687, 6.334], [2.06, 7.514, 8.486], [2.782, 2.344, 6.27], [3.322, 0.5, 12.024], [6.246, 7.569, 5.56], [6.214, 5.723, 7.468], [9.975, 8.081, 10.397], [1.231, 9.807, 9.499], [9.779, 6.591, 11.007], [2.756, 3.814, 5.582], [6.211, 10.37, 6.186], [8.785, 2.778, 15.745], [10.495, 1.789, 7.821], [9.468, 9.701, 8.34], [2.093, 6.323, 6.176], [4.251, 1.66, 6.048], [3.915, 9.114, 9.225], [1.245, 1.977, 10.132], [5.99, 8.452, 10.741], [6.706, 8.83, 6.506], [8.045, 3.649, 6.202], [3.047, 9.487, 12.475], [7.76, 0.499, 14.856], [3.29, 5.213, 6.164], [6.263, 6.738, 12.864], [0.507, 0.998, 12.769], [4.801, 6.627, 9.401], [6.993, 0.245, 13.485], [5.634, 4.028, 9.292], [6.97, 9.202, 13.036], [8.754, 6.709, 12.217], [1.117, 7.121, 7.215], [8.54, 1.539, 11.018], [1.428, 1.684, 5.621], [7.371, 4.934, 5.374], [9.78, 4.975, 8.467], [0.67, 2.181, 11.628], [6.162, 5.963, 5.863], [6.855, 2.518, 6.225], [9.676, 9.382, 6.769], [8.59, 4.231, 7.642], [10.389, 1.69, 6.189], [5.262, 8.198, 9.308], [3.717, 4.89, 7.694], [0.492, 8.458, 6.524], [5.864, 8.238, 12.358], [9.261, 5.509, 9.909], [5.968, 2.461, 9.613], [7.738, 6.226, 13.368], [3.572, 9.123, 23.654], [3.635, 4.121, 18.389], [1.692, 2.913, 18.12], [5.248, 5.412, 17.996], [1.823, 2.722, 23.224], [1.824, 7.971, 23.222], [2.216, 6.716, 15.896], [7.075, 6.682, 23.591], [3.507, 0.147, 19.963], [3.572, 5.307, 22.124], [5.324, 7.97, 23.223], [5.392, 8.153, 17.768], [3.794, 5.693, 15.183], [3.548, 2.664, 19.796], [7.101, 5.448, 19.895], [0.077, 0.057, 22.123], [0.139, 7.405, 16.43], [1.503, 4.669, 14.326], [0.071, 3.872, 23.648], [5.322, 9.437, 21.834], [1.918, 1.405, 19.482], [5.212, 1.393, 19.522], [5.362, 6.858, 19.418], [0.066, 9.24, 17.421], [7.108, 4.381, 18.098], [9.431, 8.685, 18.98], [0.074, 6.683, 23.59], [3.575, 1.432, 23.596], [1.824, 4.186, 21.832], [6.968, 9.418, 18.113], [3.6, 9.255, 18.063], [8.826, 9.441, 21.83], [1.826, 1.46, 21.642], [8.827, 6.712, 21.636], [8.823, 2.72, 23.217], [0.074, 9.124, 23.648], [8.848, 1.307, 19.22], [7.071, 3.871, 23.644], [5.32, 1.458, 21.636], [7.075, 1.431, 23.587], [8.78, 6.892, 19.535], [1.922, 6.774, 19.495], [5.323, 6.709, 21.639], [7.733, 0.758, 17.554], [5.322, 2.721, 23.218], [8.823, 4.189, 21.829], [8.829, 1.461, 21.634], [0.073, 5.306, 22.122], [1.826, 6.708, 21.639], [7.074, 0.055, 22.122], [0.132, 0.616, 20.026], [3.574, 3.874, 23.65], [4.007, 3.116, 13.734], [7.073, 5.306, 22.122], [3.574, 0.056, 22.128], [0.079, 5.958, 19.915], [6.251, 4.014, 15.749], [10.098, 0.779, 17.553], [3.535, 5.435, 20.01], [1.535, 8.574, 18.625], [1.826, 9.435, 21.83], [8.825, 7.973, 23.219], [7.073, 0.361, 19.935], [3.573, 6.681, 23.594], [0.074, 1.432, 23.594], [5.321, 4.188, 21.828], [3.678, 7.939, 19.645], [7.074, 9.122, 23.647], [5.634, 3.012, 18.468], [2.39, 0.483, 17.588], [8.466, 3.174, 18.894], [7.029, 8.042, 19.672], [7.401, 3.058, 14.495], [8.162, 6.711, 14.806], [2.228, 3.11, 13.913], [2.237, 2.0, 16.692], [2.088, 5.833, 12.848], [5.534, 0.889, 13.599], [8.336, 6.077, 17.636], [8.866, 7.16, 16.276], [8.903, 0.89, 16.139], [7.565, 2.167, 9.906], [1.746, 1.72, 14.955], [7.814, 4.58, 13.395], [10.401, 10.399, 15.265], [8.393, 8.816, 16.731], [2.318, 5.747, 17.762], [3.565, 3.18, 16.437], [4.503, 1.714, 12.477], [5.191, 0.098, 18.003], [4.495, 4.112, 15.235], [1.589, 7.211, 13.956], [2.938, 8.418, 16.385]]}, "structure_after_r2SCAN": {"cell_angstrom": [10.5, 10.5, 29.0], "elements": "O O O O O O O O O Si O O Si Si O Si Si Si O O O O O O O Si O O O O O Si O O O O O O O O O O Si Si Si O Si O O O Si O O O Si Si O O Si Si Si O Si O Si Si O O Si O Si Si O Hf O O Hf Hf Hf O O Hf Hf O O O O Hf O O O O Hf Hf Hf Hf Hf O O O O Hf Hf O O O Hf O Hf O O O Hf Hf O O Hf O O Hf O Hf O O O Hf Hf O O O O O O Hf O O O O O O O O O O Te O Al Al Te O O Al Al O O O O O O O Al O Al O O", "tags": "011011101101010001010010001001110010000111001101111111010001000001001111211122121221111211221111112221122222122211212222221212211111221222121111111111111111111111111", "positions_angstrom": [[2.528, 2.356, 7.888], [2.449, 8.468, 11.227], [9.467, 0.223, 10.587], [9.384, 2.866, 5.615], [1.685, 3.227, 12.224], [9.605, 2.659, 11.436], [2.182, 9.738, 13.746], [5.701, 1.542, 8.274], [5.256, 2.153, 10.951], [2.421, 8.703, 9.58], [9.777, 0.232, 5.885], [0.717, 5.939, 11.513], [1.121, 2.605, 8.662], [1.108, 0.377, 14.084], [4.651, 5.591, 5.346], [5.046, 5.304, 8.5], [5.757, 1.38, 6.661], [10.201, 9.584, 9.733], [10.267, 6.33, 7.701], [7.676, 1.021, 12.194], [6.161, 8.542, 8.003], [0.676, 4.146, 8.506], [4.407, 8.536, 12.833], [8.3, 8.687, 6.334], [2.06, 7.514, 8.486], [2.782, 2.344, 6.27], [3.425, 0.439, 11.928], [6.246, 7.569, 5.56], [6.214, 5.723, 7.468], [10.082, 8.084, 10.344], [1.282, 9.842, 9.444], [9.832, 6.612, 10.962], [2.756, 3.814, 5.582], [6.211, 10.37, 6.186], [8.961, 2.794, 15.505], [10.495, 1.789, 7.821], [9.468, 9.701, 8.34], [2.093, 6.323, 6.176], [4.251, 1.66, 6.048], [3.938, 9.121, 9.204], [1.229, 1.975, 10.12], [6.033, 8.451, 10.716], [6.706, 8.83, 6.506], [8.045, 3.649, 6.202], [3.114, 9.446, 12.421], [7.895, 0.51, 14.719], [3.29, 5.213, 6.164], [6.314, 6.661, 12.766], [0.564, 0.959, 12.682], [4.797, 6.627, 9.402], [7.018, 0.188, 13.432], [5.636, 4.034, 9.293], [6.978, 9.123, 13.065], [8.813, 6.812, 12.163], [1.117, 7.121, 7.215], [8.544, 1.508, 10.95], [1.428, 1.684, 5.621], [7.371, 4.934, 5.374], [9.78, 4.975, 8.467], [0.651, 2.189, 11.603], [6.162, 5.963, 5.863], [6.855, 2.518, 6.225], [9.676, 9.382, 6.769], [8.59, 4.231, 7.642], [10.389, 1.69, 6.189], [5.273, 8.194, 9.303], [3.717, 4.89, 7.694], [0.492, 8.458, 6.524], [5.902, 8.177, 12.323], [9.263, 5.517, 9.904], [6.005, 2.47, 9.589], [7.811, 6.221, 13.269], [3.774, 9.181, 23.44], [3.838, 4.163, 18.193], [1.86, 2.948, 17.942], [5.447, 5.456, 17.778], [2.025, 2.78, 23.01], [2.026, 8.029, 23.007], [2.404, 6.733, 15.703], [7.277, 6.74, 23.376], [3.711, 0.191, 19.75], [3.774, 5.365, 21.909], [5.525, 8.028, 23.008], [5.594, 8.191, 17.561], [3.966, 5.701, 14.975], [3.752, 2.701, 19.58], [7.294, 5.491, 19.689], [0.278, 0.116, 21.909], [0.315, 7.443, 16.219], [1.63, 4.763, 14.206], [0.273, 3.931, 23.433], [5.524, 9.496, 21.62], [2.113, 1.441, 19.285], [5.413, 1.435, 19.303], [5.556, 6.906, 19.202], [0.235, 9.282, 17.227], [7.303, 4.425, 17.909], [9.624, 8.726, 18.796], [0.276, 6.741, 23.376], [3.776, 1.491, 23.382], [2.026, 4.244, 21.618], [7.153, 9.459, 17.916], [3.797, 9.292, 17.841], [9.027, 9.499, 21.616], [2.027, 1.518, 21.428], [9.028, 6.77, 21.422], [9.025, 2.778, 23.003], [0.276, 9.183, 23.434], [9.041, 1.355, 19.037], [7.272, 3.929, 23.429], [5.522, 1.516, 21.422], [7.276, 1.489, 23.373], [8.978, 6.935, 19.335], [2.115, 6.822, 19.279], [5.525, 6.767, 21.424], [7.911, 0.811, 17.38], [5.523, 2.779, 23.003], [9.024, 4.248, 21.615], [9.031, 1.52, 21.42], [0.274, 5.364, 21.908], [2.028, 6.766, 21.424], [7.275, 0.113, 21.907], [0.333, 0.649, 19.824], [3.775, 3.932, 23.435], [4.08, 3.118, 13.57], [7.274, 5.365, 21.908], [3.775, 0.114, 21.913], [0.279, 6.011, 19.71], [6.409, 3.985, 15.516], [10.275, 0.829, 17.382], [3.735, 5.484, 19.795], [1.723, 8.616, 18.41], [2.028, 9.493, 21.616], [9.026, 8.031, 23.004], [7.263, 0.397, 19.732], [3.775, 6.74, 23.38], [0.275, 1.49, 23.379], [5.523, 4.246, 21.613], [3.87, 7.98, 19.42], [7.276, 9.181, 23.433], [5.828, 3.063, 18.264], [2.584, 0.522, 17.381], [8.653, 3.217, 18.706], [7.223, 8.081, 19.467], [7.563, 3.049, 14.279], [8.204, 6.678, 14.722], [2.314, 3.18, 13.813], [2.404, 2.044, 16.524], [2.201, 5.861, 12.678], [5.566, 0.847, 13.607], [8.554, 6.097, 17.456], [9.042, 7.186, 16.096], [9.062, 0.934, 15.972], [7.613, 2.185, 9.828], [1.833, 1.77, 14.823], [7.983, 4.587, 13.234], [10.508, 10.41, 15.147], [8.575, 8.837, 16.551], [2.496, 5.774, 17.56], [3.725, 3.212, 16.241], [4.574, 1.66, 12.435], [5.382, 0.143, 17.786], [4.655, 4.12, 15.028], [1.783, 7.268, 13.762], [3.15, 8.422, 16.181]]}, "run_times": ["melt and quench of 2 cells with the learned potential PET-MAD, 64 runs (165 atoms): 1,908 to 4,987 s each on 4 vCPUs (AMD EPYC, Intel Xeon).", "r²SCAN relaxation, 128 runs (165 atoms): 108 to 736 s each on 16 vCPUs (AMD EPYC, Intel Xeon).", "HSE06 single point, 4 runs (165 atoms): 373 to 729 s each on 16 vCPUs (AMD EPYC, Intel Xeon)."]}